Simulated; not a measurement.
{"formula": "Mn3Pt", "space_group": "P6_3/mmc", "property": "orbital make-up of the electronic states", "method": {"name": "r²SCAN, with Löwdin's projections of the states", "program": "our DFT code", "known_error": "In our tests on 61 crystals, our DFT code and VASP agreed within 0.05 eV on a centre and 1 point on a share nine times in ten, but another choice of orbitals often changes a share by 10 to 60% of itself, and typically moves a centre by 0.1 eV, or by 0.3 for an early metal's d and 0.7 for a metal's p."}, "notes": ["Our DFT code projects the states on free atoms' orbitals, made orthogonal by Löwdin's method, and our own script averages over energy, so counts and shares are approximate.", "A shell's centre is the mean energy of the middle 80% of its filled states, over all its element's atoms, and its marks are the means around their 10% and 90% points. Its count includes its share of the bonds, so a formally empty shell has one too.", "Energies are from the Fermi level, and states are counted down to −12 eV. A shell may have gaps between its marks, so its centre is a mean and needn't be a level. Weight in a distant band can pull a mark far out, and the centre too.", "Densities of states are of both spins, and are converged to about 5%, except beside narrow peaks and in dips. Those at the Fermi level are averaged over about 0.1 eV, so beside a steep edge they take in its tail.", "The rest of the states lies in shells that aren't named, such as most elements' outer s, or in no orbital, as between the atoms. Most metals' empty p shells aren't projected on, so their neighbours' counts and shares take in part of that weight.", "These states are calculated without spin–orbit coupling, which would split Pt 5d.", "The remaining notes are on the crystal's structure and ground state.", "r²SCAN can give a metal moments that are too large, or that the real one lacks, and can choose the wrong order.", "r²SCAN's large moments on Mn made several metals' volumes over 5% too large in our tests."], "caution": "The crystal's structure or ground state is in some doubt; see the notes after the results.", "values": {"filled_shells": {"Mn 3d": {"electrons_per_atom": 5.6, "centre_eV": -3.41, "lower_mark_eV": -5.2, "upper_mark_eV": -1.4}, "Pt 5d": {"electrons_per_atom": 9.1, "centre_eV": -4.05, "lower_mark_eV": -5.6, "upper_mark_eV": -2.0}}, "states_at_the_fermi_level_per_eV_per_atom": 0.48, "mean_states_per_eV_per_atom_in_ranges_from_the_fermi_level": {"−1.5 to 0 eV": 0.51, "−0.3 to 0 eV": 0.46, "0 to 0.3 eV": 0.5, "0 to 1.5 eV": 0.96}, "shares_at_the_fermi_level_percent": {"Mn 3d": 61, "Pt 5d": 6, "the rest": 33}, "states_at_the_fermi_level_per_eV_per_atom_of_its_element": {"Mn 3d": 0.39, "Pt 5d": 0.11}}, "structure": {"cell": {"a": 5.465, "c": 4.5}, "sites": [["Mn", "6h", 0.831, 0.662, 0.25], ["Pt", "2c", "1/3", "2/3", 0.25]], "relaxed_in": "r²SCAN", "starting_structure": "a calculated one from the Materials Project"}, "ground_state": {"method": "r²SCAN", "program": "our DFT code", "energy_above_hull_meV_per_atom": 24, "magnetic_order": "ferrimagnetic"}, "notes_on_the_results": {"notes": ["Within 1.5 eV of the Fermi level the density of states, per eV and atom and averaged over about 0.1 eV, is highest (1.53) at the upper end of that range. Within 1.5 eV of the Fermi level it is lowest (0.45) at −0.15 eV.", "The remaining notes are on the crystal's structure and ground state.", "The crystal lies 24 meV per atom above another structure of this formula, one built by analogy with a form of Ni₃Pt, in space group I4/mmm.", "Another structure of this formula, one from the Materials Project in space group P-4m2, lies 12 meV per atom below the crystal.", "A non-collinear magnetic order, of which none was calculated, is likely to be lower.", "In its magnetic order, a distortion shifts atoms by up to 0.03 Å, which is averaged out in the structure that is given."]}, "run_times": {"this_property": ["Our DFT code, r²SCAN single point with density of states (8 atoms, 8×8×8 k-mesh, 2,940-point k-mesh for the density of states, spin-polarised): 48 s on 16 vCPUs (AMD EPYC)."]}}